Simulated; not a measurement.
{"defect": "interstitial N", "place": "in the electrode's outer plane at interface 1", "stack": "monoclinic HfO₂(001) between Ti₃AlC(001) electrodes", "series": ["Interstitial N, in a stack of monoclinic HfO₂(001) between Ti₃AlC(001) electrodes, by its depth", "Interstitials at interface 1, in a stack of monoclinic HfO₂(001) between Ti₃AlC(001) electrodes, by the element", "Interstitial N at the interface, for monoclinic HfO₂ between electrodes, by the electrode"], "model": "The clean cell has 276 atoms and an area of 132 Å², with sides of 11.5 and 11.6 Å. It repeats the electrode and the oxide with no vacuum, so it's a shorted capacitor with two interfaces, whose outer planes of metal are 18.8 Å apart. The electrode is 5 atomic planes of cubic antiperovskite Ti₃AlC(001), ending in its planes of Ti and Al, as a stand-in for TiAlC. It's strained by −1.7% and −3.0% in the plane, to fit the oxide, which has r²SCAN's lattice. The oxide has its exact formula, with no further oxygen for the electrode. From interface 1 to 2, its planes of 10 cations have 10, 20, 20, 20, 20, 20 and 10 O atoms before, between and after them. The learned potential PET-MAD annealed its faces from 2200 K, with springs that kept the electrode whole and the layers from mixing. r²SCAN took the lowest of 2 such stacks, tried 14 local disturbances on it (none of the last round lowered it by over 0.06 eV), and relaxed its atoms and period. It is one model, and a real interface has many structures.", "method": "Plane-wave PAW DFT, with waves that fade out about a cutoff of 510 eV and end at 561, a shifted 2×2×1 k-mesh and 0.2 eV of Gaussian smearing, extrapolated to none. The meta-GGA r²SCAN relaxed all the atoms. The screened hybrid HSE06, the meta-GGA LAK and the GGA PBEsol are single points on its structures. Each functional's last run had a search for lower electronic states, and a free spin unless a note says otherwise. A hybrid gives the oxide the widest gap of these, and is the least suited to the metal. The learned potential PET-MAD tried it in 14 voids of this region, and relaxed 26 more starts around the best. r²SCAN relaxed 5 of the resulting forms. Before r²SCAN's lowest form was chosen, another learned potential relaxed 64 distortions of the best so far, and r²SCAN relaxed 1 of the new forms that it gave. The lattice is the clean stack's. Every formation energy includes r²SCAN's step to a 4×4×1 mesh, which is +0.01 eV. The oxide's band edges are its bulk's in the same functional, lined up by the potential at its inner atoms. The cell is neutral, so any charge on the defect comes from the electrodes, whose Fermi level sets it. Every value is for this cell's 7.5 × 10¹³ defects per cm², with no correction to a lone defect. Inside the oxide that density favours smaller charges, lowers a positive defect's levels and raises a negative one's. No value has vibrations or temperature.", "known_errors": "Against 10 measured barriers for electrons, in stacks with stoichiometric interfaces, HSE06 was 1.34 eV off on average (42% of their size), mostly too low. That failed our check, as it did no better between like cases than predicting no change. Against 8 measured barriers for electrons, in stacks with oxidised interfaces, HSE06 was 0.80 eV off on average (25% of their size), mostly too low. That failed our check, as it did no better between like cases than predicting no change. A defect's shift of the barrier had the measured sign in 9 of 9 cases in HSE06, as a median over sites, though 7 of those medians were under 0.1 eV. No formation energy or size of a shift was checked. Where this model's barriers differ from a real gate's, a defect inside the oxide can take another charge there, and its energy differs by about its charge times that. In r²SCAN, doubling the cell's area (at one k-point) lowered the formation energies of charged defects inside the oxide by 0.07 to 0.21 eV in HfO₂ (four cases, averaging 3.5% of their mean size) and by 0.4 to 0.5 eV in SiO₂ (three, 23%). It moved two in amorphous Al₂O₃ by −0.1 and +0.7 eV, the second of which had rebuilt the small cell's glass, and two at an interface by up to 0.06 eV. A harder search, from other random starts, agreed within 0.02 eV in 22 of 23 sampled cases, and lowered one O vacancy in a glass by 1.4 eV (23%). Both used only PET-MAD. Further starts from another learned potential lowered 5 of 50 cases by over 0.1 eV, by a median of 0.4 eV (19%) and up to 4.8, and the method says whether this case had those. No search annealed, so a lower form can still be missed, above all in a glass.", "notes": ["In PBEsol the oxide's inner atoms hold a little charge at the Fermi level, in the tails of the electrode's states or in states of their own.", "With a free spin HSE06 makes a false magnet of this electrode (0.12 μB on its average atom), so its values here have no spin."], "conventions": "A formation energy exchanges atoms with N₂ molecules. Edges and peaks count from the Fermi level, and the near atoms' places from the defect, with z rising through the oxide from interface 1 to 2. The barrier runs from the Fermi level to the oxide's conduction edge. The bands' shift fades towards a far electrode because the two are shorted. The barrier's shift follows that of the bands back to the nearer interface, and a positive one raises the electrode's effective work function.", "formation_energy_eV": {"HSE06": -2.63, "LAK": -2.45, "r²SCAN": -2.76, "PBEsol": -2.81}, "electron_barrier_of_the_clean_interface_eV": {"HSE06": 0.85, "LAK": 0.69, "r²SCAN": 0.57, "PBEsol": 0.41}, "shift_of_that_barrier_eV": {"HSE06": -0.04, "LAK": -0.02, "r²SCAN": -0.02, "PBEsol": -0.02}, "agreement_of_the_functionals": {"formation_energy": "the same sign in all, with a spread of 0.36 eV, or 14% of its mean size", "shift_of_the_barrier": "within 0.02 eV of zero in some, with a spread of 0.02 eV"}, "relaxed_structure": {"r²SCAN": {"bonds_angstrom": {"N277": {"Al91": 2.0, "Al96": 2.0, "Ti90": 2.14, "Ti92": 2.15, "Ti74": 2.27, "Hf110": 2.75}}, "largest_move_of_a_host_atom_angstrom": {"within 5 Å": 0.24, "beyond": 0.05}, "near_atoms_angstrom": {"N277": [0.0, 0.0, 0.0], "Al91": [1.46, -1.33, -0.32], "Al96": [-1.43, 1.35, -0.38], "Ti90": [1.4, 1.59, -0.29], "Ti92": [-1.35, -1.64, -0.34], "Ti74": [0.01, -0.03, -2.27], "Hf110": [-1.49, -0.36, 2.29], "O100": [-2.12, 1.37, 1.33], "O104": [-0.86, -2.16, 1.69], "O98": [2.42, -1.2, 1.3], "O119": [0.22, 0.19, 3.12], "C73": [1.45, 1.43, -2.4], "C76": [-1.45, -1.47, -2.44], "O103": [1.47, 2.22, 1.78], "Hf113": [2.17, 0.5, 2.6], "Ti79": [0.0, 2.85, -2.42], "Ti72": [2.86, -0.03, -2.41]}}}, "other_minima_without_the_electronic_search": {"r²SCAN": [{"eV_higher": 0.47, "bonded_to": "three Ti and two Al", "spin_in_the_oxide_muB": 0.3}, {"eV_higher": 0.85, "bonded_to": "three Ti, two Al and one Hf", "spin_in_the_oxide_muB": 0.1}]}, "electrons": {"HSE06": {"oxide_edges_nearest_the_defect_in_the_clean_stack_eV": {"valence": -4.83, "conduction": 0.85}, "bader_charges": {"N277": -2.22, "Al91": 0.63, "Al96": 0.5, "Ti90": 1.33, "Ti92": 1.25, "Ti74": 1.31, "Hf110": 2.52}, "their_changes_from_the_clean_stack": {"Al91": 0.79, "Al96": 0.8, "Ti90": 0.2, "Ti92": 0.16, "Ti74": 0.1, "Hf110": 0.14}, "shift_of_the_oxide's_bands_eV_by_distance_from_that_interface": {"4 Å": -0.02, "7 Å": -0.02, "10 Å": -0.02, "12 Å": -0.01, "15 Å": 0.0}}, "LAK": {"oxide_edges_nearest_the_defect_in_the_clean_stack_eV": {"valence": -4.11, "conduction": 0.69}, "bader_charges": {"N277": -2.24, "Al91": 0.42, "Al96": 0.31, "Ti90": 1.43, "Ti92": 1.35, "Ti74": 1.44, "Hf110": 2.53}, "their_changes_from_the_clean_stack": {"Al91": 0.84, "Al96": 0.86, "Ti90": 0.18, "Ti92": 0.12, "Ti74": 0.08, "Hf110": 0.13}, "spin_on_the_near_atoms_muB": 0.32, "shift_of_the_oxide's_bands_eV_by_distance_from_that_interface": {"4 Å": -0.01, "7 Å": -0.01, "10 Å": -0.01, "12 Å": -0.01, "15 Å": 0.0}}, "r²SCAN": {"oxide_edges_nearest_the_defect_in_the_clean_stack_eV": {"valence": -4.02, "conduction": 0.57}, "bader_charges": {"N277": -2.2, "Al91": 0.57, "Al96": 0.46, "Ti90": 1.33, "Ti92": 1.24, "Ti74": 1.31, "Hf110": 2.47}, "their_changes_from_the_clean_stack": {"Al91": 0.79, "Al96": 0.8, "Ti90": 0.19, "Ti92": 0.14, "Ti74": 0.09, "Hf110": 0.13}, "spin_on_the_near_atoms_muB": 0.01, "shift_of_the_oxide's_bands_eV_by_distance_from_that_interface": {"4 Å": -0.01, "7 Å": -0.01, "10 Å": -0.01, "12 Å": -0.01, "15 Å": 0.0}}, "PBEsol": {"oxide_edges_nearest_the_defect_in_the_clean_stack_eV": {"valence": -3.56, "conduction": 0.41}, "bader_charges": {"N277": -2.11, "Al91": 0.69, "Al96": 0.59, "Ti90": 1.21, "Ti92": 1.14, "Ti74": 1.16, "Hf110": 2.36}, "their_changes_from_the_clean_stack": {"Al91": 0.73, "Al96": 0.73, "Ti90": 0.19, "Ti92": 0.16, "Ti74": 0.11, "Hf110": 0.12}, "spin_on_the_near_atoms_muB": 0.0, "shift_of_the_oxide's_bands_eV_by_distance_from_that_interface": {"4 Å": -0.01, "7 Å": -0.01, "10 Å": -0.01, "12 Å": -0.01, "15 Å": 0.0}}}, "run_times": ["survey of an interstitial's places with the learned potential PET-MAD (277 atoms): 155 s on 16 vCPUs (AMD EPYC).", "search of the defect's forms with the learned potential PET-MAD (277 atoms): 329 s on 16 vCPUs (AMD EPYC).", "relaxation with r²SCAN (276 atoms): 187 s on 16 vCPUs (AMD EPYC).", "single point with r²SCAN, 3 runs (276 to 277 atoms): 1,720 to 3,830 s each on 32 vCPUs (AMD EPYC, Intel Xeon).", "relaxation with r²SCAN, 7 runs (276 to 277 atoms): 1,048 to 1,720 s each on 32 vCPUs (AMD EPYC).", "relaxations with a learned potential, and not DFT (277 atoms): 14 s on one shared H100.", "single point with r²SCAN (276 atoms): 109 s on one H200.", "single point with r²SCAN (277 atoms): 107 s on one H100.", "single point with HSE06, 2 runs (276 atoms): 100 to 821 s each on one H200.", "single point with HSE06 (277 atoms): 107 s on one H100.", "single point with LAK, 2 runs (276 to 277 atoms): 1,757 to 3,424 s each on 32 vCPUs (AMD EPYC).", "single point with PBEsol, 2 runs (276 to 277 atoms): 1,761 to 2,508 s each on 32 vCPUs (AMD EPYC)."]}